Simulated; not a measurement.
{"formula": "Sb2S3", "space_group": "C2/m", "property": "point defect", "of": {"defect": "interstitial Sb"}, "method": {"name": "HSE06 supercell at one k-point, with the atoms held where r²SCAN+rVV10 left them after a search in PBEsol, and corrected for its size", "program": "VASP 6.6.1, with our DFT code for the band gap and the permittivities, and pydefect 0.10.1 for the correction"}, "notes": ["Charges from +3 to +1 were calculated, in a supercell of 50 atoms whose images lie 11.2 Å apart. There, at one mean-value k-point, away from Γ, VASP relaxed 14 defect structures with PBEsol, and then, with r²SCAN+rVV10, the best at each charge that the defect held. A relaxation stops, often at its first step in the second functional, once it is predicted to gain under 4 meV more in the first or 8 meV in the second, and that gain is counted. One that runs out of steps may have up to 50 meV left. The size correction (after Kumagai and Oba) uses a static permittivity of 9 to 70 by axis.", "Only its likeliest places were calculated, so a lower one may have been missed. Only the nearest neighbours are listed, so longer bonds may be left out.", "The remaining notes are on the crystal's structure and ground state.", "The gap in r²SCAN+rVV10 is typically 20 to 30% too narrow, by our tests."], "caution": "Some of these results are doubtful; see the notes after them.", "values": {"host_band_gap_eV": 1.61, "stable_charges": null, "transition_levels": [{"charges": "+3/+1", "above_valence_band_eV": 0.94, "below_conduction_band_eV": 0.67}, {"charges": "+1/0", "above_valence_band_eV": null, "below_conduction_band_eV": null}]}, "structure": {"cell": {"a": 13.762, "b": 3.805, "c": 11.176, "beta": 80.95}, "sites": [["Sb", "4i", 0.1284, 0, 0.4894], ["Sb", "4i", 0.2847, 0, 0.8319], ["S", "4i", 0.1342, 0, 1.0729], ["S", "4i", 0.2925, 0, 0.3682], ["S", "4i", 0.4263, 0, 0.6556]], "relaxed_in": "r²SCAN+rVV10", "starting_structure": "a guess, made by putting other elements into a known structure and scaling its cell"}, "ground_state": {"method": "r²SCAN+rVV10", "program": "our DFT code", "energy_above_hull_meV_per_atom": 50, "magnetic_order": "none"}, "notes_on_the_results": {"notes": ["VASP then ran HSE06 on three of the defect's structures and on the perfect cell, with the atoms held. Those are the states that were stable in r²SCAN or might become so, and the hybrid hasn't tested any other charge. The valence-band top is the perfect cell's highest level, moved by r²SCAN's step from its k-point to the true top, and the gap of 1.6 eV is HSE06's by our DFT code. These values leave out spin–orbit coupling, which narrows the ground state's gap by 0.04 eV.", "The study in r²SCAN has these doubts. No charge more negative than +1 was calculated. The defect may rearrange again to take more carriers, so which of those are stable isn't known. The hybrid ran only on its structures, so a level beside a charge of 0 isn't settled here either.", "As the Fermi level rises through the gap, the defect's charge seems to go from +3 to +1, then 0. (+3/+1) lies 0.94 eV above the valence-band top and 0.67 eV below the conduction-band bottom. It takes more than one electron at once (negative U), and there the charge +2 lies 0.50 eV higher. (+1/0) is shallow: no supercell had that charge, and a hydrogen-like model with a calculated band mass of 0.3 free-electron masses binds it by under 0.01 eV. No negative state was found to be stable in the gap.", "Counting from the valence-band top, the study from r²SCAN+rVV10's energies, in the same gap, has (+3/+1) at 0.89 eV; (+1/0) shallow, under 0.01 eV from the conduction-band bottom by a hydrogen-like model. Not all of that study's levels are settled.", "At a charge of +3, it has 3 S at 2.47 to 2.53 Å. At a charge of +1, it has 2 S at 2.43 to 2.55 Å and 1 Sb at 2.87 Å, and one S atom has moved 1.8 Å off its site.", "No run was made at a charge of 0, so a deeper state there isn't ruled out. No run was made at a negative charge, since the search stops where PBEsol shows no level of the defect's own for more electrons, so such a state isn't ruled out. The search stops at a charge of +3, though the defect has more electrons to lose. So a level may be missing where the Fermi level is low.", "The remaining notes are on the crystal's structure and ground state.", "The crystal's relaxation moved far from the starting structure.", "Started from a learned potential's guess instead, DFT relaxes the crystal into another form, with space group C2/m and 26.08 Å³ per atom, which is 12 meV per atom lower.", "The crystal lies 50 meV per atom above another structure of this formula, one from the Materials Project in space group Pnma."], "on_the_method": {"known_error": "This sort of defect wasn't checked systematically, but donors' levels deeper than 0.1 eV were 0.3 eV from measured ones on average, and anion vacancies' 0.5 eV."}}, "run_times": {"this_property": ["Our DFT code, r²SCAN single point, 2 runs (10 atoms): 7 s (36 k-points) and 14 s (144 k-points) on 4 vCPUs (AMD EPYC).", "Our DFT code, r²SCAN single point with band energies (10 atoms, 36 k-points, bands at 98 k-points): 6 s on 16 vCPUs (AMD EPYC).", "Our DFT code, r²SCAN single point with band energies, 2 runs (10 atoms, 36 k-points): 9 s (bands at 15 k-points) and 12 s (bands at 31 k-points) on 4 vCPUs (AMD EPYC).", "Our DFT code, HSE06 single point with band energies (10 atoms, 60 k-points, bands at 3 k-points): 2.5 min on 16 vCPUs (AMD EPYC).", "Our DFT code, r²SCAN single point with band energies (10 atoms, 96 k-points, bands at 4 k-points): 12 s on 4 vCPUs (Intel Xeon).", "Our DFT code, r²SCAN DFPT Γ-point phonons, permittivity and Born charges with their ground state (10 atoms, 96 k-points, further k-points of its own for the field's response): 47 s on 16 vCPUs (AMD EPYC).", "Our DFT code, r²SCAN DFPT Γ-point phonons with their ground state (10 atoms, 405 k-points): 82 s on 16 vCPUs (AMD EPYC).", "pydefect, finite-size charge corrections, 20 runs: 2 to 3 s each on 4 vCPUs (AMD EPYC), summing to 50 s.", "Its runs, timed or not, include those on the perfect crystal, and the semilocal search for the defect's structures."]}}